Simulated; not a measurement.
{"formula": "Sc2ZnB6", "space_group": "Pbam", "property": "orbital make-up of the electronic states", "method": {"name": "r²SCAN, with Löwdin's projections of the states", "program": "our DFT code", "known_error": "In our tests on 61 crystals, our DFT code and VASP agreed within 0.05 eV on a centre and 1 point on a share nine times in ten, but another choice of orbitals often changes a share by 10 to 60% of itself, and typically moves a centre by 0.1 eV, or by 0.3 for an early metal's d and 0.7 for a metal's p."}, "notes": ["Our DFT code projects the states on free atoms' orbitals, made orthogonal by Löwdin's method, and our own script averages over energy, so counts and shares are approximate.", "A shell's centre is the mean energy of the middle 80% of its filled states, over all its element's atoms, and its marks are the means around their 10% and 90% points. Its count includes its share of the bonds, so a formally empty shell has one too.", "In our tests against measurement (in arXiv:1505.05245 and arXiv:2007.11150), r²SCAN put the d states of Zn and Cd 1.6 to 3.2 eV too high.", "Energies are from the Fermi level, and states are counted down to −17 eV. A shell may have gaps between its marks, so its centre is a mean and needn't be a level. Weight in a distant band can pull a mark far out, and the centre too.", "Densities of states are of both spins, and are converged to about 5%, except beside narrow peaks and in dips. Those at the Fermi level are averaged over about 0.1 eV, so beside a steep edge they take in its tail.", "The rest of the states lies in shells that aren't named, such as most elements' outer s, or in no orbital, as between the atoms. Most metals' empty p shells aren't projected on, so their neighbours' counts and shares take in part of that weight.", "The d shell of Sc is wide enough to take in part of the neighbours' states, so its weight in the filled states and at the Fermi level can be too high."], "values": {"filled_shells": {"Sc 3d": {"electrons_per_atom": 1.8, "centre_eV": -3.22, "lower_mark_eV": -8.6, "upper_mark_eV": -0.5}, "Zn 3d": {"electrons_per_atom": 9.9, "centre_eV": -8.08, "lower_mark_eV": -8.9, "upper_mark_eV": -6.9}, "B 2p": {"electrons_per_atom": 2.7, "centre_eV": -4.42, "lower_mark_eV": -9.4, "upper_mark_eV": -1.4}}, "states_at_the_fermi_level_per_eV_per_atom": 0.19, "mean_states_per_eV_per_atom_in_ranges_from_the_fermi_level": {"−1.5 to 0 eV": 0.21, "−0.3 to 0 eV": 0.16, "0 to 0.3 eV": 0.19, "0 to 1.5 eV": 0.17}, "shares_at_the_fermi_level_percent": {"Sc 3d": 52, "B 2p": 41, "Zn 3d": 2, "the rest": 6}, "states_at_the_fermi_level_per_eV_per_atom_of_its_element": {"Sc 3d": 0.43, "Zn 3d": 0.03, "B 2p": 0.11}}, "structure": {"cell": {"a": 8.92, "b": 11.226, "c": 3.452}, "sites": [["Sc", "4g", 0.0564, 0.1289, 0], ["Sc", "4g", 0.1794, 0.4141, 0], ["Zn", "4g", 0.1397, 0.6783, 0], ["B", "4h", 0.022, 0.2885, 0.5], ["B", "4h", 0.0514, 0.5633, 0.5], ["B", "4h", 0.1017, 0.9723, 0.5], ["B", "4h", 0.1318, 0.8203, 0.5], ["B", "4h", 0.2025, 0.2397, 0.5], ["B", "4h", 0.2466, 0.0779, 0.5]], "relaxed_in": "r²SCAN", "starting_structure": "a calculated one from the Open Quantum Materials Database"}, "ground_state": {"method": "r²SCAN", "program": "our DFT code", "energy_above_hull_meV_per_atom": 30, "magnetic_order": "none"}, "notes_on_the_results": {"notes": ["Within 1.5 eV of the Fermi level the density of states, per eV and atom and averaged over about 0.1 eV, is highest (0.34) at the lower end of that range. Within 1.5 eV of the Fermi level it is lowest (0.13) at +0.55 eV."]}, "run_times": {"this_property": ["Our DFT code, r²SCAN single point with density of states (36 atoms, 160 k-points, 912-point k-mesh for the density of states): 3.1 min on 16 vCPUs (Intel Xeon)."]}}